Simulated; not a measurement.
{"film": "amorphous In–Ga–Zn oxide (In:Ga:Zn = 10:1:1)", "defect": "one added H", "method": "Plane-wave PAW DFT in VASP 6.6.1, with the potentials In_d, Ga_d_GW, Zn, O and H, at 450 eV, in a periodic amorphous cell of about 72 metal atoms, made self-consistent at the one k-point (¼, ¼, ¼). Each run begins with a rough one in PBEsol, which in a charged cell gives a BRMIX warning, as it starts from neutral atoms. Every run is a single point at a structure that r²SCAN relaxed in our DFT code, in a cell that a learned potential had quenched. A defect's structure is a minimum from a search about one site. It needn't be the lowest there, nor its charge the stable one. The cell has one defect for about 100 O, and a uniform background cancels any charge. Its O are matched to the perfect film's by the least movement, which also names any vacant site, and a distance from the defect is from the nearest of that site and its H. The O K edge is the absorption of X-rays by one O's 1s electron, in the dipole approximation, as the mean of three polarisations. The cell is made self-consistent, without spin, with a whole 1s electron or half of one taken from that O and from the cell, in the meta-GGA r²SCAN or LAK. With that density held, the empty levels are found at four special k-points. A line's energy is its level, plus the cost in total energy of the whole hole in the same functional, plus one constant for each method, which puts crystalline ZnO's highest peak at 537.6 eV, the median of seven published spectra, which span 1.1 eV. Lines are Gaussians, 1 eV wide at half height, and there are no vibrations or excitations of a second electron. Everything is for 528 to 548 eV. The edge is where the cross-section first reaches 0.25 Mb, the mean energy is weighted by it, and a peak is a maximum that stands out by 3% of the highest. An initial-state shift is the depth of r²SCAN's 1s level with no hole, less the mean in the perfect cell. For that, the levels of the half of the atoms that lie furthest from the defect are aligned with the perfect cell's. The O is the hydroxyl's, or at a vacancy the one within 4 Å whose level the vacancy changes most, up or down. It's compared with the O at the same site of the perfect film. A film's spectrum would be the mean over all its O. The initial-state shifts aren't corrected for the charged defect's periodic images or background. In, Ga and Zn count as bonded to O within 2.65, 2.35 and 2.5 Å, and to H within 2.45, 2.2 and 2.25, and H to O within 1.3.", "film's_making": "The film is modelled by 7 cubic, periodic and stoichiometric cells of 177 atoms, with no surface and no hydrogen of their own. A learned potential cooled each from a melt, at 30 K/ps from 1,900 to 700 K, at no pressure. Most compositions were cooled more slowly, but those like this one then tend to crystallise. 1 more of this film's cells was dropped for beginning to crystallise. r²SCAN relaxed the cells to zero pressure, though a cube keeps a shear stress of about 1 GPa, and aged them: it put a vacancy (neutral, and +2) or a proton at each O, or a hydride beside each metal atom, relaxed, undid that and relaxed again, and kept any form that was over 0.04 eV lower with no O–O or metal–metal bond. A wider search can still find lower ones. A sputtered or ALD film isn't made so, and its structure may differ.", "known_errors": "At three sites in r²SCAN with a whole hole, a 3×3×3 mesh in place of the four k-points changed the cross-section by 1% on average, and moved the edge and peaks by at most 0.1 eV, though a faint peak can come or go. No larger cell was tried, and no second code has repeated a spectrum.", "lab_check": "Six measured peaks of crystalline β-Ga₂O₃, In₂O₃ and Mg(OH)₂ were compared with our nearest ones. On the scale that we had fixed beforehand, from the highest peaks of ZnO and MgO, r²SCAN's with a whole hole were 1.0 eV off on average, or 30% of the peaks' spacing, which misses our bar of 15%. That matched different peaks of MgO, so after seeing the spectra we set the scale here on ZnO alone. On it the miss is 0.5 eV (15%) with a whole hole in either functional, which is no fresh test. Half a hole does as well on the oxides, but gives no separate first peak in the hydroxide. The heights weren't checked, and we found no measured spectrum of a film like these or of a defect.", "series": "O K edges: added H atoms in amorphous In–Ga–Zn oxide (In:Ga:Zn = 10:1:1)", "cell": {"name": "cell 3, site 150", "atoms_with_no_defect": "In60 Ga6 Zn6 O105", "side_Å": 13.24, "film's_density_g/cm³": 6.57}, "charge": "+1", "hydrogen_is": "a hydroxyl", "atoms_within_4_Å_of_the_defect_or_described_below,_by_their_numbers_in_this_cell,_xyz_in_Å": "H 177: 0.00 0.00 0.00; O 82: -0.34 -0.10 -0.92; O 150: 1.21 0.71 1.04; Zn 70: 1.94 0.61 -0.78; O 164: 0.29 -2.29 0.78; In 22: -1.19 -2.08 -0.75; In 13: -0.16 2.20 1.43; In 23: -2.12 1.04 -1.36; In 26: 1.61 -0.89 2.26; O 146: -1.14 2.68 -0.42; O 154: -1.38 0.74 2.51; O 110: 2.38 -1.39 -1.13; O 102: -2.33 -1.65 1.04; Ga 65: -2.93 0.01 1.80; O 169: -2.32 -1.08 -2.41; O 77: -3.53 0.70 0.15; Zn 68: -0.92 -2.69 2.27; Zn 67: 1.53 -1.95 -2.69; O 98: 2.17 1.52 -2.62; O 118: 2.10 3.11 -0.30; O 95: -1.28 1.49 -3.26; In 9: 1.97 -3.26 0.15; O 112: 0.13 -3.24 -2.14; O 74: 3.11 -1.98 1.40; O 127: 0.21 -1.74 3.54", "about_this_form": ["The perfect film here is a lower form of the cell, to which the search for this defect led."], "O": "atom 82", "is": "a hydroxyl's O", "neighbours_(and_how_many_O_each_metal_has)": "In at 2.16 Å (6 O), In at 2.16 Å (6 O), Zn at 2.39 Å (5 O); H at 0.985 Å", "from_the_defect_Å": 0.98, "in_the_perfect_film": "Zn at 2.04 Å (5 O), In at 2.08 Å (5 O), In at 2.09 Å (6 O)", "moved_from_there_Å": 0.21, "initial-state_shift_in_r²SCAN_eV": 0.35, "of_which_the_change_from_the_perfect_film_eV": 1.04, "absorption_in_the_perfect_film": {"cross-section_in_Mb_at_every_0.5_eV_from_528_eV": {"r²SCAN, whole hole": "0.00 0.00 0.01 0.03 0.07 0.15 0.28 0.47 0.63 0.66 0.61 0.57 0.62 0.64 0.63 0.67 0.76 0.77 0.71 0.69 0.72 0.72 0.70 0.64 0.59 0.55 0.53 0.50 0.40 0.33 0.31 0.30 0.27 0.27 0.28 0.27 0.27 0.33 0.39 0.41 0.43", "r²SCAN, half a hole": "0.00 0.01 0.02 0.05 0.11 0.19 0.34 0.54 0.67 0.68 0.64 0.59 0.62 0.67 0.72 0.86 0.92 0.81 0.73 0.78 0.84 0.88 0.87 0.82 0.76 0.73 0.76 0.66 0.50 0.43 0.38 0.33 0.32 0.33 0.30 0.29 0.34 0.41 0.43 0.44 0.46", "LAK, whole hole": "0.00 0.00 0.01 0.03 0.08 0.16 0.28 0.47 0.60 0.62 0.60 0.58 0.63 0.64 0.62 0.65 0.75 0.76 0.69 0.67 0.69 0.68 0.66 0.61 0.57 0.53 0.50 0.49 0.41 0.33 0.31 0.29 0.27 0.26 0.27 0.27 0.28 0.33 0.39 0.41 0.43"}, "peaks_in_eV_(and_Mb)": {"r²SCAN, whole hole": "532.4 (0.67), 536.2 (0.78), 538.2 (0.73)", "r²SCAN, half a hole": "532.4 (0.69), 535.9 (0.92), 538.7 (0.89), 541.0 (0.76)", "LAK, whole hole": "532.5 (0.62), 536.2 (0.77)"}, "edge_eV": {"r²SCAN, whole hole": 530.92, "r²SCAN, half a hole": 530.74, "LAK, whole hole": 530.89}, "mean_energy_eV": {"r²SCAN, whole hole": 538.24, "r²SCAN, half a hole": 538.35, "LAK, whole hole": 538.24}}, "absorption_with_the_defect": {"cross-section_in_Mb_at_every_0.5_eV_from_528_eV": {"r²SCAN, whole hole": "0.00 0.00 0.00 0.00 0.00 0.00 0.00 0.02 0.04 0.10 0.18 0.32 0.51 0.67 0.76 0.84 0.88 0.90 1.03 1.20 1.25 1.06 0.81 0.74 0.78 0.78 0.72 0.63 0.55 0.50 0.44 0.38 0.33 0.33 0.34 0.33 0.31 0.31 0.33 0.34 0.35", "r²SCAN, half a hole": "0.00 0.00 0.00 0.00 0.00 0.01 0.02 0.04 0.08 0.12 0.20 0.31 0.47 0.62 0.67 0.66 0.66 0.70 0.80 0.96 1.06 1.04 0.99 1.03 1.11 1.11 1.04 0.93 0.84 0.79 0.65 0.51 0.44 0.43 0.41 0.39 0.37 0.39 0.40 0.41 0.42", "LAK, whole hole": "0.00 0.00 0.00 0.00 0.00 0.00 0.00 0.01 0.04 0.08 0.16 0.29 0.46 0.62 0.77 0.89 0.93 0.92 1.02 1.16 1.22 1.05 0.80 0.69 0.73 0.75 0.71 0.64 0.56 0.50 0.45 0.40 0.35 0.33 0.33 0.33 0.32 0.31 0.33 0.34 0.35"}, "peaks_in_eV_(and_Mb)": {"r²SCAN, whole hole": "537.9 (1.26), 540.3 (0.79)", "r²SCAN, half a hole": "538.2 (1.07), 540.2 (1.12)", "LAK, whole hole": "537.9 (1.22), 540.4 (0.75)"}, "edge_eV": {"r²SCAN, whole hole": 533.26, "r²SCAN, half a hole": 533.25, "LAK, whole hole": 533.38}, "mean_energy_eV": {"r²SCAN, whole hole": 539.3, "r²SCAN, half a hole": 539.88, "LAK, whole hole": 539.34}}, "change_from_the_perfect_film_eV": {"edge": {"r²SCAN, whole hole": 2.35, "r²SCAN, half a hole": 2.51, "LAK, whole hole": 2.49}, "mean energy": {"r²SCAN, whole hole": 1.06, "r²SCAN, half a hole": 1.53, "LAK, whole hole": 1.1}}, "run_times": ["r²SCAN ground state, with core levels and field gradients, in VASP, 2 runs (177 to 178 atoms): 689 to 755 s each on 16 vCPUs (AMD EPYC, Intel Xeon).", "r²SCAN single point with a core hole, and its absorption at that density, in VASP, 2 runs (177 to 178 atoms): 2,480 to 3,026 s each on 16 vCPUs (AMD EPYC, Intel Xeon).", "r²SCAN single point with half a core hole, and its absorption at that density, in VASP, 2 runs (177 to 178 atoms): 2,643 to 2,899 s each on 16 vCPUs (AMD EPYC, Intel Xeon).", "LAK single point with a core hole, and its absorption at that density, in VASP, 2 runs (177 to 178 atoms): 2,509 to 3,151 s each on 16 vCPUs (AMD EPYC).", "LAK ground state, with core levels and field gradients, in VASP, 2 runs (177 to 178 atoms): 618 to 719 s each on 16 vCPUs (AMD EPYC, Intel Xeon)."]}